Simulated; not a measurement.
{"material": "amorphous Ta₈₀Ge₂₀ oxide", "family": "optical oxide films and glasses", "design": {"base": "Ta", "second": "Ge", "second_percent": 20, "third": null, "third_percent": 0, "fourth": null, "fourth_percent": 0}, "nominal_atomic_percent": {"Ge": 5.88, "O": 70.59, "Ta": 23.53}, "method": "One cell of this glass, which learned potentials quenched from the melt and DFT then relaxed. One cell's values scatter about the glass's. Springs kept the hot anions from pairing. So fast a quench leaves more disorder than a real glass has, and the composition may really crystallise or unmix. VASP then calculated the cells in r²SCAN+rVV10 at one k-point, without spin. A learned potential proposes how the ions follow a strain or a field, and directions in which it slides are pinned. That can leave one cell's modulus a fifth too high. The moduli are Voigt's averages, an upper bound. Neighbours are counted within 1.32 times the cation's usual distance to its three nearest anions, and their means are over the cations. The mean bond length averages each kind of bond's median. The formation energy is from the elements' crystals and molecules, with no correction. The electrons' responses are plain r²SCAN's. The spectrum is of independent electrons on a finer mesh, with the empty bands raised by HSE06's shift. Tauc's line is fitted where α is 30,000 to 200,000 per cm, and no gap is given where it ends well below the cells' lowest transitions. The index is at 633 nm, from ε∞ in a finite field, with that spectrum's dispersion.", "check_against_measurements": {"summary": "Against measurements on dense films and bulk glasses of oxides and oxynitrides, this method's mean error, and its root-mean-square error in a change, were: density 1% low and 5% (45 cases); Young's modulus 18% low and 21% (29 cases); index 1% high and 3% (34 cases); dielectric constant κ 3% low and 37% (76 cases); Tauc gap 13% low and 23% (31 cases, and 1 with no value). Over amorphous materials of all sorts, they were 1% high and 2% for 50 bond lengths, and 1% high and 13% for 53 coordination numbers. No formation energy or thermal conductivity was compared.", "properties": {"density": {"bar": "met", "least_change_taken_as_resolved": "12%"}, "Young's modulus": {"bar": "missed, with an error in a change of 21% (23% among films), against a bar of 11% and 64% for predicting no change", "least_change_taken_as_resolved": "26%"}, "refractive index": {"bar": "missed, with an error in a change of 4.1% among films, against a bar of 3.5% and 19% for predicting no change", "least_change_taken_as_resolved": "7%"}, "dielectric constant κ": {"bar": "missed, with an error in a change of 37% (45% among films), against a bar of 15% and 90% for predicting no change", "least_change_taken_as_resolved": "57%"}, "Tauc gap": {"bar": "missed, with an error in a change of 23%, against a bar of 9% and 39% for predicting no change", "least_change_taken_as_resolved": "26%"}, "mean bond length": {"bar": "missed, with an error in a change of 2.7% among films, against a bar of 2% and 22% for predicting no change", "least_change_taken_as_resolved": "4%"}, "mean coordination number": {"bar": "missed, with an error in a change of 13% (15% among films), against a bar of 10% and 69% for predicting no change", "least_change_taken_as_resolved": "17%"}}}, "atoms_in_the_cell": {"Ge": 6, "O": 72, "Ta": 24}, "density_g_per_cm3": 7.199, "youngs_modulus_gpa": 92.754, "mean_coordination": 5.333, "mean_bond_length_angstrom": 1.93, "formation_energy_ev_per_atom": -2.784, "static_dielectric_constant": 17.002, "refractive_index": 2.084, "tauc_gap_ev": 4.735, "bulk_modulus_gpa": 75.651, "shear_modulus_gpa": 35.794, "electronic_dielectric_constant": 4.171, "hse06_gap_between_levels_at_gamma_ev": 4.687, "failures": [], "structure_from_the_learned_potential": {"cubic_cell_side_angstrom": 11.162, "positions_angstrom": {"Ge": [[1.258, 0.653, 3.393], [5.143, 0.385, 4.38], [8.986, 3.848, 1.452], [10.826, 5.563, 5.099], [5.616, 9.08, 9.387], [0.842, 3.345, 0.35]], "O": [[3.852, 6.462, 0.229], [9.334, 7.171, 10.588], [5.472, 1.878, 3.321], [10.672, 3.484, 1.589], [7.657, 10.343, 10.692], [7.174, 2.276, 7.588], [3.495, 8.035, 6.339], [1.305, 10.218, 4.18], [9.861, 9.404, 0.138], [4.667, 10.377, 3.157], [0.854, 1.75, 10.761], [9.16, 3.839, 8.431], [0.409, 1.818, 4.374], [9.277, 10.696, 6.37], [4.788, 3.654, 1.23], [2.909, 5.739, 8.375], [7.823, 8.484, 6.276], [4.903, 10.227, 10.468], [2.594, 2.904, 5.907], [6.714, 2.001, 10.25], [2.922, 1.236, 3.577], [2.167, 4.2, 10.556], [3.948, 10.624, 5.51], [0.957, 9.767, 10.473], [8.248, 6.257, 8.336], [8.183, 2.251, 4.904], [1.381, 5.351, 4.987], [2.173, 6.176, 2.298], [6.021, 6.544, 7.027], [0.693, 8.338, 1.802], [4.979, 3.9, 7.356], [10.189, 1.787, 6.989], [3.56, 4.124, 3.7], [3.283, 9.021, 1.246], [9.844, 6.562, 6.123], [8.389, 4.432, 3.018], [6.116, 8.727, 1.236], [1.829, 7.912, 4.514], [1.164, 0.745, 6.805], [0.733, 9.412, 6.664], [8.454, 4.637, 11.145], [5.974, 4.032, 4.611], [4.477, 1.57, 8.621], [2.027, 2.978, 1.671], [8.231, 7.654, 1.888], [7.305, 6.516, 4.473], [3.853, 5.502, 5.791], [10.481, 0.322, 9.229], [5.811, 10.152, 7.938], [3.951, 0.883, 1.05], [4.441, 7.884, 8.899], [1.348, 7.133, 10.524], [6.965, 8.979, 3.755], [10.35, 9.075, 8.477], [4.894, 1.6, 5.883], [6.377, 5.921, 1.466], [10.419, 3.89, 5.62], [5.751, 4.523, 9.796], [0.96, 3.748, 7.795], [7.957, 4.634, 6.178], [6.747, 11.129, 5.058], [2.981, 10.267, 7.705], [10.661, 6.652, 3.668], [10.967, 6.316, 8.81], [6.495, 0.177, 1.609], [9.74, 9.385, 3.977], [7.777, 2.484, 1.703], [6.892, 8.013, 9.934], [9.459, 0.916, 0.528], [4.625, 6.904, 3.444], [0.642, 0.212, 1.829], [10.963, 4.395, 10.348]], "Ta": [[2.33, 9.445, 5.789], [10.746, 10.873, 7.496], [2.333, 7.471, 0.934], [4.353, 3.559, 5.61], [3.029, 5.917, 4.01], [3.671, 2.319, 2.146], [1.301, 5.03, 9.068], [7.588, 0.874, 0.321], [4.864, 10.189, 1.276], [0.166, 8.396, 3.549], [6.569, 7.31, 3.002], [5.841, 2.859, 8.765], [4.432, 0.111, 7.36], [4.235, 6.724, 7.417], [0.761, 2.495, 6.16], [9.35, 5.351, 9.577], [10.917, 8.298, 10.01], [11.133, 0.146, 11.133], [8.055, 8.526, 0.244], [5.188, 5.188, 0.317], [8.125, 9.8, 5.046], [7.186, 3.046, 3.622], [8.74, 3.036, 6.748], [7.908, 6.526, 6.458]]}}, "structure_relaxed_by_dft": {"cubic_cell_side_angstrom": 11.101, "positions_angstrom": {"Ge": [[1.298, 0.645, 3.405], [5.038, 0.389, 4.359], [8.924, 3.879, 1.477], [10.762, 5.518, 5.034], [5.571, 9.003, 9.317], [0.813, 3.322, 0.388]], "O": [[3.882, 6.437, 0.197], [9.266, 7.125, 10.546], [5.439, 1.894, 3.318], [10.606, 3.514, 1.637], [7.624, 10.304, 10.606], [7.078, 2.183, 7.451], [3.368, 7.896, 6.374], [1.336, 10.13, 4.17], [9.832, 9.356, 0.132], [4.611, 10.294, 3.136], [0.836, 1.725, 10.745], [8.954, 3.768, 8.45], [0.42, 1.814, 4.352], [9.196, 10.72, 6.353], [4.766, 3.654, 1.18], [2.933, 5.613, 8.38], [7.829, 8.488, 6.224], [4.852, 10.173, 10.379], [2.578, 2.926, 5.918], [6.74, 2.014, 10.143], [2.975, 1.224, 3.618], [2.136, 4.171, 10.563], [3.925, 10.506, 5.515], [0.986, 9.64, 10.39], [8.185, 6.249, 8.281], [8.174, 2.183, 4.879], [1.37, 5.266, 4.916], [2.176, 6.083, 2.216], [6.012, 6.588, 6.927], [0.681, 8.246, 1.735], [4.979, 3.974, 7.285], [10.16, 1.804, 7.033], [3.559, 4.09, 3.665], [3.279, 8.954, 1.221], [9.837, 6.54, 6.09], [8.37, 4.435, 3.067], [6.108, 8.696, 1.218], [1.843, 7.826, 4.425], [1.172, 0.724, 6.758], [0.672, 9.331, 6.62], [8.339, 4.651, 0.024], [5.974, 4.051, 4.586], [4.427, 1.604, 8.584], [1.972, 2.926, 1.732], [8.247, 7.646, 1.905], [7.286, 6.521, 4.449], [3.822, 5.473, 5.709], [10.447, 0.302, 9.218], [5.807, 10.088, 7.885], [3.928, 0.898, 1.064], [4.399, 7.8, 8.845], [1.361, 7.008, 10.391], [6.93, 8.982, 3.728], [10.225, 9.02, 8.421], [4.807, 1.587, 5.868], [6.402, 5.899, 1.48], [10.341, 3.853, 5.598], [5.782, 4.54, 9.688], [0.923, 3.745, 7.777], [7.913, 4.614, 6.167], [6.642, 11.086, 5.059], [2.953, 10.179, 7.697], [10.585, 6.629, 3.621], [10.854, 6.271, 8.745], [6.469, 0.193, 1.595], [9.706, 9.407, 3.934], [7.721, 2.509, 1.69], [6.848, 7.941, 9.885], [9.439, 0.892, 0.598], [4.599, 6.896, 3.399], [0.692, 0.143, 1.851], [10.861, 4.37, 10.313]], "Ta": [[2.312, 9.361, 5.808], [10.677, 10.821, 7.469], [2.329, 7.409, 0.876], [4.332, 3.54, 5.537], [3.0, 5.94, 3.958], [3.664, 2.367, 2.157], [1.282, 5.023, 9.068], [7.575, 0.898, 0.313], [4.821, 10.173, 1.25], [0.165, 8.373, 3.492], [6.561, 7.317, 2.96], [5.823, 2.862, 8.669], [4.403, 0.108, 7.349], [4.231, 6.588, 7.388], [0.755, 2.505, 6.153], [9.245, 5.307, 9.528], [10.849, 8.206, 9.915], [11.093, 0.087, 0.003], [8.009, 8.499, 0.241], [5.238, 5.186, 0.28], [8.082, 9.829, 5.003], [7.162, 3.024, 3.622], [8.669, 2.994, 6.702], [7.897, 6.532, 6.396]]}}, "run_times": ["melt and quench on the learned potential PET-MAD-S 1.6 (with VASP's single points, to correct its pressure), 6 runs (102 atoms): 5,708 to 9,887 s each on 4 vCPUs (AMD EPYC, Intel Xeon).", "r²SCAN+rVV10 relaxation in VASP, 6 runs (102 atoms): 984 to 4,924 s each on 16 vCPUs (AMD EPYC).", "r²SCAN response to a field in VASP, 4 runs (102 atoms): 1,387 to 3,845 s each on 16 vCPUs (AMD EPYC).", "r²SCAN+rVV10 force constants in VASP, 4 runs (102 atoms): 869 to 1,437 s each on 16 vCPUs (AMD EPYC, Intel Xeon).", "r²SCAN+rVV10 elastic constants in VASP, 6 runs (102 atoms): 1,395 to 2,685 s each on 16 vCPUs (AMD EPYC, Intel Xeon).", "HSE06 levels in VASP, 4 runs (102 atoms): 336 to 405 s each on 16 vCPUs (AMD EPYC).", "r²SCAN optical spectrum in VASP, 4 runs (102 atoms): 515 to 1,138 s each on 16 vCPUs (AMD EPYC, Intel Xeon)."]}